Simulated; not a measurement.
{"formula": "AgBiS2", "space_group": "C2/c", "property": "orbital make-up of the electronic states", "method": {"name": "r²SCAN, with Löwdin's projections of the states", "program": "our DFT code", "known_error": "In our tests on 61 crystals, our DFT code and VASP agreed within 0.05 eV on a centre and 1 point on a share nine times in ten, but another choice of orbitals often changes a share by 10 to 60% of itself, and typically moves a centre by 0.1 eV, or by 0.3 for an early metal's d and 0.7 for a metal's p."}, "notes": ["Our DFT code projects the states on free atoms' orbitals, made orthogonal by Löwdin's method, and our own script averages over energy, so counts and shares are approximate.", "A shell's centre is the mean energy of the middle 80% of its filled states, over all its element's atoms, and its marks are the means around their 10% and 90% points. Its count includes its share of the bonds, so a formally empty shell has one too.", "Energies are from the valence-band top, and states are counted down to −12 eV, or −17 for Bi 6s, Bi 6p and S 3p. A shell may have gaps between its marks, so its centre is a mean and needn't be a level. Weight in a distant band can pull a mark far out, and the centre too.", "The shares of the highest filled and the lowest empty state are means over any states that are degenerate with them. Those within 0.3 eV can differ, since a flatter band nearby can outweigh that state.", "The rest of the states lies in shells that aren't named, such as most elements' outer s, or in no orbital, as between the atoms. Most metals' empty p shells aren't projected on, so their neighbours' counts and shares take in part of that weight.", "These states are calculated without spin–orbit coupling, which would split Bi 6p.", "The remaining notes are on the crystal's structure and ground state.", "r²SCAN puts Cu's and Ag's filled d levels too high, so such a compound's gap is typically 0.6 to 1.1 eV too narrow, and can close.", "With spin–orbit coupling a gap in r²SCAN is usually too narrow, so it needn't be nearer the real one than the gap without."], "values": {"filled_shells": {"Ag 4d": {"electrons_per_atom": 9.8, "centre_eV": -3.15, "lower_mark_eV": -4.4, "upper_mark_eV": -1.6}, "Bi 6s": {"electrons_per_atom": 1.9, "centre_eV": -10.46, "lower_mark_eV": -14.0, "upper_mark_eV": -4.2}, "Bi 6p": {"electrons_per_atom": 2.3, "centre_eV": null, "lower_mark_eV": null, "upper_mark_eV": -1.5}, "S 3p": {"electrons_per_atom": 4.7, "centre_eV": -2.82, "lower_mark_eV": -5.2, "upper_mark_eV": -0.7}}, "shares_within_0.3_eV_of_the_valence_band_top_percent": {"S 3p": 64, "Ag 4d": 22, "Bi 6p": 5, "Bi 6s": 3, "the rest": 6}, "shares_within_0.3_eV_of_the_conduction_band_bottom_percent": {"Bi 6p": 53, "S 3p": 22, "Ag 4d": 2, "Bi 6s": 1, "the rest": 21}, "shares_of_the_highest_filled_state_percent": {"S 3p": 72, "Ag 4d": 19, "Bi 6s": 3, "Bi 6p": 1, "the rest": 4}, "shares_of_the_lowest_empty_state_percent": {"Bi 6p": 54, "S 3p": 15, "Ag 4d": 6, "the rest": 25}}, "structure": {"cell": {"a": 13, "b": 4.301, "c": 13.705, "beta": 99.47}, "sites": [["Ag", "4a", 0, 0, 0], ["Ag", "4e", 0, 0.5139, 0.25], ["Bi", "8f", 0.2475, 0.0273, 0.3752], ["S", "8f", 0.108, 0.3628, 0.9227], ["S", "8f", 0.1366, 0.1076, 0.1952]], "relaxed_in": "r²SCAN", "starting_structure": "a calculated one from the Alexandria database"}, "ground_state": {"method": "r²SCAN", "program": "our DFT code", "energy_above_hull_meV_per_atom": 10, "magnetic_order": "none"}, "notes_on_the_results": {"notes": ["Part of Bi 6p lies far down, among the s bands, which pull its lower mark down to −11.8 eV, and can pull its centre too, which comes out at −4.31 eV, so neither is given as a value.", "The remaining notes are on the crystal's structure and ground state.", "The crystal lies 10 meV per atom above another structure of this formula, one from our own calculations in space group P3_121."]}, "run_times": {"this_property": ["Our DFT code, r²SCAN single point with density of states (16 atoms, 108 k-points, 784-point k-mesh for the density of states): 57 s on 16 vCPUs (AMD EPYC)."]}}